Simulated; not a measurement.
{"property": "core-level binding energies and their shifts (XPS)", "surface": "bare CoSi₂(111), ending in a Si–Co–Si trilayer", "species": "AcOH (acetic acid), adsorbed whole. 1 of its O is bonded to 1 Si of the surface.", "structure_from": "r²SCAN+rVV10 in our DFT code relaxed it, after a search with a learned potential. It's the lowest structure found in which the adsorbate stays whole, but the search also met a lower product of a reaction. In that functional it lies at -1.04 eV from the clean slab and the free adsorbate.", "series": ["Core levels after adsorption of the carboxylic acids, RCOOH, on bare CoSi₂(111), ending in a Si–Co–Si trilayer, changing the group R", "Core levels after adsorption of AcOH on bare silicides and aluminides, changing the compound"], "slab": "The slab was cut from the bulk crystal, with 3 Si–Co–Si trilayers. The lowest is held at the bulk's places. Here its cell has 54 Si, 27 Co, 2 C, 2 O and 4 H in all, on 1.10 nm², which makes 0.91 of the added species per nm².", "definition": "A binding energy is the energy that takes one electron out of that atom's core shell, with the other electrons relaxed and the nuclei held, as in the main line of an X-ray photoelectron spectrum (XPS). It counts from the Fermi level. For a shift from a gas, the clean face's work function is added. A shift is this line less the other, so that a positive one is a higher binding energy. Its initial-state part is the change in the depth of the shell's Kohn–Sham level without a hole, and its final-state part is the rest, which is negative where the hole is better screened. Satellites, multiplets and vibrations are left out.", "method": "Plane-wave PAW DFT in VASP 6.6.1, in r²SCAN, RPBE and PBEsol, all on that one structure, with a cutoff of 450 eV, real-space projectors, Gaussian smearing of 0.15 eV, a shifted 3×3 mesh, and the Coulomb kernel cut off across the vacuum. The PAW files are Si_GW, Co, C, O and H. Each energy is the difference of two self-consistent total energies, with and without the hole (ΔSCF). The hole is spherical and has no spin, and the rest of the core is frozen. The runs have no spin. The electron goes to the Fermi level. Our own classical correction, for a charge and its mirror image with the calculated dipole, takes out the repulsion of the hole's periodic images. Charges are Bader's, from critic2, and count the hole's own. They're only a rough guide to a shift, since a hole makes its atom's basin swell, and the border between two atoms of one element moves easily. So a species' gain of Bader electrons overstates what the hole draws from the slab, most of all where its atom is bonded to the surface. A bond here is a distance within about 0.4 Å of the sum of two covalent radii.", "scale": "The calculation gives only differences, so each functional is made to match one measured line of each element, which no shift depends on: O 1s at 539.9 eV in H2O gas (as given by Ozaki et al., 2016); C 1s at 290.84 eV in CH4 gas (as given by Wang and Chong, 2025); Si 2p3/2 at 107.1 eV in SiH4 gas (our estimate from the 107.3 eV that Ozaki et al., 2016 give for Si 2p, which we take for the doublet's centre); Co 2p3/2 at 778.06 eV from the Fermi level in CoTe₂ (as given by Shelke et al., 2025).", "known_errors": "Our lab check was on faces of metals, clean and with atoms or small molecules. r²SCAN missed 19 measured shifts of the substrate's own top atoms by 0.07 eV on average, or 20% of their mean size (RPBE by 0.06 eV and PBEsol by 0.06 eV), and by 0.1 at most, and had the right sign in 15 of the 15 of 0.2 eV or more. It missed 34 binding energies by 0.20 eV on average, or 0.05% (RPBE by 0.26 eV and PBEsol by 0.27 eV), and by 0.7 at most. In a change of those from one species or surface to another it missed by 0.29 eV, or 23% of the changes' mean size. That met our own marks. It had no case like this one, with such a species on this sort of substrate, so these values' errors may be larger. The scale of Co is set in a metallic crystal, and carries over to other materials less well. On such scales r²SCAN's binding energies of gases were off from measurements by -0.1 to +0.1 eV for Sn, -1.2 to -0.3 eV for Ti, -1.1 to -0.3 eV for Cr, +0.3 to +0.4 eV for Fe and +0.2 to +0.9 eV for Co (at most 0.3%), and no other element was tested. A distance between such a line and another element's has that error too, and shifts between like compounds should be surer. On the molecules by which we chose the PAW files, r²SCAN's shifts differed on average from those of all-electron PySCF, whose whole core relaxes, by 0.03 eV for O (2%; 8 molecules; 0.05 eV in the final-state part alone), 0.05 eV for C (1%; 10 molecules; 0.03 eV in the final-state part alone), 0.18 eV for Si (7%; 6 molecules; 0.11 eV in the final-state part alone) and 0.04 eV for Co (5%; 2 molecules; 0.17 eV in the final-state part alone). In tests on Al, Cu or Ru, a line moved by 0.02 eV on average and 0.07 at most with the holes twice as far apart, at the same coverage (6 holes, in PBEsol); by 0.01 eV on average and 0.02 at most with a finer k-mesh (6 holes, in PBEsol); by 0.04 eV on average and 0.14 at most with a cutoff of 600 eV and exact projectors (6 holes, in r²SCAN). At the top of a tall species the holes' distance moved one by 0.11 eV. No thicker slab of a metal was tested. No shift of a surface species from a free molecule was checked against measurements, and such a one also has the error of the face's vacuum level. The lines are for this coverage, and include the field of the species in the other cells. In three PBEsol tests outside metals, a quarter of the coverage moved a line by 0.14 to 0.37 eV, or 14 to 27% of the species' change to the vacuum level. A line also depends on its structure: bonds 0.02 Å shorter moved one molecule's Hf 4f by 0.22 eV.", "substrate": {"about": "Its own lines are of a hole in a supercell of 81 atoms of the bulk crystal, at the slab's calculated lattice. The scales' crystals have lattices of their own, so even a pure metal's line can differ a little from the one that sets its scale.", "binding_energy_eV": {"Co 2p3/2": {"r²SCAN": 778.54, "RPBE": 778.61, "PBEsol": 778.59}, "Si 2p3/2": {"r²SCAN": 99.39, "RPBE": 99.5, "PBEsol": 99.58}}, "clean_face's_work_function_eV": {"r²SCAN": 5.29, "RPBE": 5.06, "PBEsol": 5.2}, "work_function_with_the_species_in_r²SCAN_eV": 4.01}, "lines": [{"line": "O 1s", "atom": "O1", "which_is": "O in AcOH, bonded to C, and to Si of the surface", "atoms_like_it_with_itself": 1, "bond_lengths_ang": {"C": [1.26], "surface Si": [1.81]}, "height_over_the_clean_face's_outermost_heavy_atom_ang": 1.7, "binding_energy_eV": {"r²SCAN": 533.12, "RPBE": 532.97, "PBEsol": 533.11}, "shifts": [{"from": "free AcOH's O bonded to C", "eV": {"r²SCAN": 0.23, "RPBE": -0.06, "PBEsol": 0.05}, "initial-state_part_in_r²SCAN_eV": 3.35, "final-state_part_in_r²SCAN_eV": -3.12}], "in_r²SCAN": {"bader_charge_without_and_with_the_hole_e": [-1.36, -0.83], "species'_gain_of_bader_electrons_with_the_hole": 0.59, "correction_for_the_hole's_images_already_included_eV": -0.01}}, {"line": "C 1s", "atom": "C2", "which_is": "C in AcOH, bonded to 2 O and C", "atoms_like_it_with_itself": 1, "bond_lengths_ang": {"O": [1.26, 1.28], "C": [1.48]}, "height_over_the_clean_face's_outermost_heavy_atom_ang": 2.7, "binding_energy_eV": {"r²SCAN": 287.72, "RPBE": 287.47, "PBEsol": 287.63}, "shifts": [{"from": "free AcOH's C bonded to 2 O and C", "eV": {"r²SCAN": -2.25, "RPBE": -2.44, "PBEsol": -2.34}, "initial-state_part_in_r²SCAN_eV": 2.69, "final-state_part_in_r²SCAN_eV": -4.94}], "in_r²SCAN": {"bader_charge_without_and_with_the_hole_e": [1.57, 0.31], "species'_gain_of_bader_electrons_with_the_hole": 1.07, "correction_for_the_hole's_images_already_included_eV": 0.0}}, {"line": "O 1s", "atom": "O3", "which_is": "O in AcOH, bonded to H and C", "atoms_like_it_with_itself": 1, "bond_lengths_ang": {"H": [1.03], "C": [1.28]}, "height_over_the_clean_face's_outermost_heavy_atom_ang": 2.6, "binding_energy_eV": {"r²SCAN": 533.43, "RPBE": 533.32, "PBEsol": 533.38}, "shifts": [{"from": "free AcOH's O bonded to H and C", "eV": {"r²SCAN": -1.42, "RPBE": -1.63, "PBEsol": -1.56}, "initial-state_part_in_r²SCAN_eV": 2.06, "final-state_part_in_r²SCAN_eV": -3.48}], "in_r²SCAN": {"bader_charge_without_and_with_the_hole_e": [-1.23, -0.78], "species'_gain_of_bader_electrons_with_the_hole": 0.78, "correction_for_the_hole's_images_already_included_eV": -0.01}}, {"line": "C 1s", "atom": "C4", "which_is": "C in AcOH, bonded to 3 H and C", "atoms_like_it_with_itself": 1, "bond_lengths_ang": {"H": [1.09, 1.09, 1.09], "C": [1.48]}, "height_over_the_clean_face's_outermost_heavy_atom_ang": 4.1, "doubt": "With a hole in every cell the work function is under 2 eV, so the species probably draws too many electrons. In one such test, putting the holes twice as far apart cut those by 30%, and the line by 0.11 eV. The hole draws much of an electron from the slab, although it lies over 4 Å above the surface. That state may be weak in a spectrum, whose main line would then lie higher.", "binding_energy_eV": {"r²SCAN": 286.18, "RPBE": 286.15, "PBEsol": 286.1}, "shifts": [{"from": "free AcOH's C bonded to 3 H and C", "eV": {"r²SCAN": -0.1, "RPBE": -0.29, "PBEsol": -0.26}, "initial-state_part_in_r²SCAN_eV": 1.79, "final-state_part_in_r²SCAN_eV": -1.89}], "in_r²SCAN": {"bader_charge_without_and_with_the_hole_e": [0.06, -1.11], "species'_gain_of_bader_electrons_with_the_hole": 0.61, "correction_for_the_hole's_images_already_included_eV": -0.19}}, {"line": "Si 2p3/2", "atom": "Si5", "which_is": "surface Si bonded to 3 Co and 3 Si, and to O of the species", "atoms_like_it_with_itself": 1, "bond_lengths_ang": {"Co": [2.26, 2.28, 2.28], "Si": [2.56, 2.58, 2.59], "species O": [1.81]}, "height_over_the_clean_face's_outermost_heavy_atom_ang": -0.1, "binding_energy_eV": {"r²SCAN": 99.73, "RPBE": 99.8, "PBEsol": 99.88}, "shifts": [{"from": "the substrate's own line", "eV": {"r²SCAN": 0.34, "RPBE": 0.3, "PBEsol": 0.3}, "initial-state_part_in_r²SCAN_eV": 0.33, "final-state_part_in_r²SCAN_eV": 0.01}], "in_r²SCAN": {"bader_charge_without_and_with_the_hole_e": [0.95, 0.14], "correction_for_the_hole's_images_already_included_eV": 0.0}}], "agreement_of_the_functionals": {"shifts_whose_sign_they_agree_on": 4, "shifts_whose_sign_they_disagree_on": 0, "other_shifts_within_0.1_eV_of_zero_in_one_or_more": 1, "their_mean_span": "0.18 eV, or 21% of the shifts' mean size"}, "clean_face's_top_atoms'_binding_energies_in_r²SCAN_eV": ["Si bonded to 3 Co and 3 Si, 0.0 Å deep: 98.54", "Si bonded to 4 Co and 3 Si, 1.4 Å deep: 99.23", "Si bonded to 4 Co, 2.9 Å deep: 99.33"], "structure": {"about": "In Å, with z along the outward normal. The atoms with lines are numbered, and the rest of the species and the slab's nearest atoms follow.", "cell_ang": [[11.259, 0.0, 0.0], [-5.629, 9.75, 0.0], [0.0, 0.0, 23.0]], "atoms": ["O1 0.00 0.00 0.00", "C2 0.68 0.41 0.98", "O3 1.79 1.04 0.88", "C4 0.15 0.16 2.35", "Si5 0.28 0.15 -1.78", "H 0.89 0.42 3.10", "H -0.16 -0.88 2.43", "H -0.74 0.78 2.48", "H 2.05 1.17 -0.11", "Co 2.17 1.24 -2.38", "Co -1.59 1.25 -2.49", "Co 0.30 -2.02 -2.49", "Si -1.59 -0.94 -3.15", "Si 0.31 2.34 -3.15", "Si 2.20 -0.93 -3.15", "Si 2.17 3.40 -1.72", "Si 4.04 0.17 -1.72"]}, "run_times": ["the ground state of a slab in VASP, in PBEsol and then RPBE and then r²SCAN (89 atoms): 2,409 s on 16 vCPUs (AMD EPYC).", "a core hole of a slab in VASP, in PBEsol and then RPBE and then r²SCAN, 5 runs (89 atoms): 1,156 to 2,641 s each on 16 vCPUs (AMD EPYC, Intel Xeon)."]}